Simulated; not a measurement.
{"material": "amorphous As₃₉Ge₂₄Se₃₇", "family": "selector and phase-change alloys", "design": {"base": "Ge", "second": "Se", "second_percent": 37, "third": "As", "third_percent": 39, "fourth": null, "fourth_percent": 0}, "nominal_atomic_percent": {"As": 39.0, "Ge": 24.0, "Se": 37.0}, "method": "One cell of this glass, which learned potentials quenched from the melt and DFT then relaxed. One cell's values scatter about the glass's. The melts were cooled under a load, which was chosen to bring six trial glasses near their measured densities. So fast a quench leaves more disorder than a real glass has, and the composition may really crystallise or unmix. VASP then calculated the cells in r²SCAN+rVV10 at one k-point, without spin. A cell counts as relaxed if no force is over 0.15 eV/Å. A learned potential proposes how the ions follow a strain or a field, and directions in which it slides are pinned. That can leave one cell's modulus a fifth too high. The moduli are Voigt's averages, an upper bound. Neighbours are counted within 0.4 Å of the sum of their covalent radii but not across four-membered rings, and their means are over the atoms. The mean bond length averages each kind of bond's median. The formation energy is from the elements' crystals and molecules, whose runs had their own cutoff and k-meshes, with no correction. The electrons' responses are plain r²SCAN's. The spectrum is of independent electrons on a finer mesh, with the empty bands raised by HSE06's shift. Tauc's line is fitted where α is 100,000 to 400,000 per cm. The index is at 1550 nm, from that spectrum alone. The index leaves out the defects' absorption, below the Tauc gap or under 0.25 eV in r²SCAN. A nearly gapless cell's index can be a fifth from the others'.", "check_against_measurements": {"summary": "Against measurements on chalcogenide films and glasses, this method's mean error, and its root-mean-square error in a change, were: density 3% low and 4% (32 cases, and 1 with no value); Young's modulus 14% low and 20% (32 cases); index 7% high and 11% (18 cases); dielectric constant κ 4% high and 24% (8 cases, and 2 with no value); Tauc gap 22% low and 29% (27 cases). Over amorphous materials of all sorts, they were 1% high and 2% for 50 bond lengths, and 1% high and 13% for 53 coordination numbers. Between like materials the Tauc gap did no better than predicting no change. There were too few cases to judge dielectric constant κ. No formation energy or thermal conductivity was compared.", "properties": {"density": {"bar": "met", "least_change_taken_as_resolved": "10%"}, "Young's modulus": {"bar": "missed, with an error in a change of 20%, against a bar of 13% and 44% for predicting no change", "least_change_taken_as_resolved": "22%"}, "refractive index": {"bar": "missed, with an error in a change of 11%, against a bar of 3.5% and 22% for predicting no change", "least_change_taken_as_resolved": "13%"}, "mean bond length": {"bar": "missed, with an error in a change of 2.7% among films, against a bar of 2% and 22% for predicting no change", "least_change_taken_as_resolved": "4%"}, "mean coordination number": {"bar": "missed, with an error in a change of 13% (15% among films), against a bar of 10% and 69% for predicting no change", "least_change_taken_as_resolved": "17%"}}, "failed": {"Tauc gap, between like materials": "an error in a change of 29%, against a bar of 9% and 24% for predicting no change"}}, "atoms_in_the_cell": {"As": 40, "Ge": 24, "Se": 38}, "density_g_per_cm3": 4.644, "youngs_modulus_gpa": 26.516, "mean_coordination": 2.843, "mean_bond_length_angstrom": 2.44, "formation_energy_ev_per_atom": -0.051, "bulk_modulus_gpa": 20.254, "shear_modulus_gpa": 10.343, "failures": [], "structure_from_the_learned_potential": {"cubic_cell_side_angstrom": 14.039, "positions_angstrom": {"As": [[2.325, 13.588, 0.315], [6.839, 2.309, 10.021], [6.643, 1.331, 2.31], [13.457, 12.073, 11.61], [8.391, 3.462, 12.885], [8.878, 3.678, 10.428], [10.692, 4.413, 1.667], [6.206, 4.177, 1.546], [6.635, 13.511, 3.952], [1.977, 1.032, 11.091], [7.304, 10.764, 7.912], [2.034, 11.672, 8.628], [2.698, 6.706, 2.838], [6.006, 3.18, 12.255], [13.389, 2.651, 9.058], [1.368, 8.628, 13.77], [10.891, 9.536, 4.424], [7.253, 5.449, 9.978], [8.309, 0.833, 5.207], [1.366, 2.861, 7.696], [8.174, 10.773, 12.41], [2.451, 10.571, 12.539], [13.47, 10.123, 10.101], [0.748, 11.137, 5.273], [2.043, 9.769, 10.259], [3.764, 1.497, 0.986], [7.515, 4.247, 3.738], [9.273, 5.872, 3.119], [4.104, 12.889, 9.126], [3.186, 2.238, 9.293], [9.824, 7.373, 5.241], [5.525, 10.973, 9.722], [4.465, 8.78, 9.545], [12.46, 0.543, 1.796], [6.956, 13.96, 0.283], [13.272, 0.357, 8.234], [5.142, 0.979, 13.015], [3.382, 8.438, 1.209], [8.822, 2.159, 3.119], [5.992, 11.809, 11.935]], "Ge": [[7.124, 5.078, 7.581], [2.514, 10.391, 2.427], [11.004, 5.444, 8.014], [0.092, 7.396, 5.162], [10.244, 7.737, 0.042], [8.585, 1.013, 12.811], [0.691, 13.328, 9.914], [8.268, 7.358, 1.473], [12.819, 4.165, 2.901], [0.662, 13.56, 2.13], [8.132, 7.579, 9.025], [4.819, 10.023, 13.267], [11.19, 12.91, 11.032], [7.732, 8.632, 11.276], [12.043, 6.065, 0.4], [12.958, 0.862, 4.182], [1.899, 5.069, 8.571], [13.814, 6.592, 11.411], [3.773, 4.611, 2.132], [0.092, 6.143, 1.897], [9.681, 10.248, 2.381], [5.175, 12.775, 6.902], [4.096, 5.162, 5.52], [9.816, 12.979, 4.68]], "Se": [[4.995, 6.858, 4.159], [12.059, 13.102, 5.417], [11.889, 6.192, 5.66], [3.872, 12.201, 1.569], [12.736, 8.679, 11.82], [9.384, 7.077, 11.971], [12.38, 2.983, 4.985], [10.924, 9.971, 0.364], [5.476, 10.472, 6.334], [2.741, 9.882, 4.732], [7.878, 0.271, 10.663], [10.762, 0.083, 13.039], [7.445, 13.15, 7.587], [2.712, 3.534, 0.257], [10.309, 7.907, 8.206], [9.144, 4.283, 6.689], [12.271, 5.019, 12.275], [5.457, 3.634, 6.701], [5.315, 8.018, 11.667], [13.583, 2.559, 1.229], [3.287, 4.411, 10.386], [2.933, 3.577, 4.158], [6.707, 7.41, 7.085], [1.922, 6.672, 12.467], [11.024, 14.023, 8.948], [1.273, 0.461, 4.238], [0.056, 2.37, 11.331], [0.213, 11.171, 2.424], [7.442, 9.418, 2.268], [13.603, 9.521, 6.439], [6.391, 6.361, 0.468], [9.312, 10.884, 5.716], [13.223, 8.1, 2.983], [9.589, 11.168, 10.5], [4.646, 0.2, 5.155], [2.909, 6.552, 7.043], [9.65, 12.629, 2.327], [0.015, 6.484, 9.061]]}}, "structure_relaxed_by_dft": {"cubic_cell_side_angstrom": 14.04, "positions_angstrom": {"As": [[2.279, 13.496, 0.426], [6.803, 2.265, 9.969], [6.534, 1.278, 2.261], [13.478, 12.123, 11.696], [8.224, 3.397, 12.921], [8.797, 3.67, 10.455], [10.661, 4.319, 1.509], [6.128, 4.178, 1.419], [6.605, 13.49, 3.947], [1.972, 1.055, 11.204], [7.261, 10.912, 8.166], [2.014, 11.748, 8.621], [2.271, 6.665, 2.654], [5.89, 3.107, 12.18], [13.478, 2.716, 9.07], [1.276, 8.868, 13.594], [10.927, 9.627, 4.577], [7.164, 5.451, 9.9], [8.312, 0.884, 5.098], [1.532, 2.807, 7.759], [8.285, 10.705, 12.461], [2.531, 10.675, 12.36], [13.494, 10.317, 10.02], [0.995, 11.085, 5.442], [1.963, 9.718, 10.132], [3.696, 1.504, 0.949], [7.506, 4.179, 3.556], [9.362, 5.736, 3.096], [4.028, 13.053, 9.136], [3.291, 2.235, 9.445], [9.864, 7.478, 5.532], [5.519, 11.2, 9.873], [4.803, 8.943, 9.446], [12.504, 0.451, 1.88], [6.817, 13.877, 0.266], [13.257, 0.424, 8.288], [5.022, 0.889, 12.957], [3.148, 8.4, 1.117], [8.775, 2.057, 2.908], [6.124, 11.83, 12.134]], "Ge": [[7.175, 5.039, 7.501], [2.546, 10.34, 2.503], [11.009, 5.485, 8.082], [0.153, 7.395, 5.176], [10.258, 7.717, 0.006], [8.486, 0.946, 12.833], [0.671, 13.384, 9.976], [8.334, 7.235, 1.478], [12.763, 4.037, 2.782], [0.708, 13.524, 2.323], [7.958, 7.655, 8.95], [4.795, 9.997, 13.281], [11.219, 12.957, 11.117], [7.781, 8.604, 11.286], [12.011, 6.005, 0.292], [12.974, 0.867, 4.252], [2.007, 5.078, 8.528], [13.777, 6.689, 11.269], [3.722, 4.712, 2.128], [13.967, 6.101, 1.938], [9.749, 10.172, 2.444], [5.178, 12.87, 6.947], [4.211, 5.125, 5.444], [9.805, 12.999, 4.689]], "Se": [[5.275, 6.681, 4.113], [12.038, 13.114, 5.488], [11.936, 6.196, 5.759], [3.882, 12.225, 1.761], [12.449, 8.639, 11.387], [9.421, 6.991, 11.927], [12.41, 3.047, 4.959], [11.003, 9.927, 0.405], [5.466, 10.515, 6.561], [2.855, 9.655, 4.755], [7.844, 0.226, 10.644], [10.646, 14.029, 13.162], [7.471, 13.262, 7.529], [2.707, 3.55, 0.198], [10.229, 7.994, 8.043], [9.24, 4.251, 6.688], [12.308, 5.033, 12.16], [5.504, 3.562, 6.704], [5.346, 8.099, 11.645], [13.696, 2.446, 1.238], [3.311, 4.484, 10.414], [2.964, 3.564, 4.118], [6.757, 7.333, 6.864], [1.821, 6.811, 12.408], [11.016, 0.163, 9.099], [1.289, 0.484, 4.41], [0.126, 2.504, 11.371], [0.259, 11.169, 2.751], [7.527, 9.315, 2.29], [13.657, 9.526, 6.456], [6.456, 6.319, 0.359], [9.261, 10.943, 5.77], [13.069, 8.034, 3.025], [9.644, 11.197, 10.517], [4.594, 0.186, 5.141], [3.002, 6.537, 6.969], [9.645, 12.559, 2.343], [0.081, 6.459, 8.935]]}}, "run_times": ["melt and quench on a learned NEP in LAMMPS, and an anneal on PET-MAD-S 1.6, 6 runs (97 to 102 atoms): 843 to 1,295 s each on 4 vCPUs (AMD EPYC, Intel Xeon).", "r²SCAN+rVV10 relaxation in VASP, 6 runs (97 to 102 atoms): 430 to 1,027 s each on 16 vCPUs (AMD EPYC, Intel Xeon).", "r²SCAN response to a field in VASP, 3 runs (97 to 98 atoms): 1,276 to 2,169 s each on 16 vCPUs (AMD EPYC, Intel Xeon).", "r²SCAN+rVV10 force constants in VASP, 3 runs (97 to 98 atoms): 602 to 749 s each on 16 vCPUs (AMD EPYC).", "r²SCAN+rVV10 elastic constants in VASP, 6 runs (97 to 102 atoms): 624 to 915 s each on 16 vCPUs (AMD EPYC, Intel Xeon).", "HSE06 levels in VASP, 4 runs (97 to 102 atoms): 124 to 239 s each on 16 vCPUs (AMD EPYC).", "r²SCAN optical spectrum in VASP, 4 runs (97 to 102 atoms): 379 to 836 s each on 16 vCPUs (AMD EPYC).", "r²SCAN response to a field in VASP, with no result: 61 s on 16 vCPUs (Intel Xeon)."]}